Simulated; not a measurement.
{"material": "amorphous SiO₂/largely crystalline HfO₂ with an oxide layer of 75% Al and 25% V", "family": "dipole layers between amorphous silica and largely crystalline hafnia", "design": {"dopant": "V", "codopant": "Al", "share": 75}, "added_cations_1e14_per_cm2": {"Al": 5.44, "V": 1.81}, "method": "Learned potentials made this structure. NEP89 quenched the two films, and PET-MAD relaxed them, and then, with every mass set to 25 u, melted the middle of the stack at 5000 K, held it at 3200 K for 4.5 ps, cooled it to 1400 K in 9 ps and then to 100 K, and relaxed it. r²SCAN at 500 eV (PAW, Γ point, dipole correction) then relaxed it for up to 12 steps, towards 0.12 eV/Å. Atoms tagged 0 stayed where the potentials put them, and those tagged 2 moved as one body. The undoped stacks' and crystalline oxides' values were calculated beforehand in the DFT code, with the same PAW files. A threshold shift is the vacuum step of a blank, which is the same stack with a layer of HfO₂, less this stack's.", "check_against_measurements": "This method missed its check: for six elements, differences between mean shifts were 0.32 V off, where 0.25 was allowed and predicting no change gives 0.44. That supports a large change's direction, and not its size. The other quantities are unchecked. Measured with Al alone, in other stacks: +40 mV for each 10¹⁴/cm² (Suarez-Segovia et al., IEEE Electron Device Letters), and +0.12 V for 0.56 nm of its oxide (Zheng et al., IEEE Transactions on Electron Devices, 2022). No measured shift was compared for V.", "limits": "There is no silicon channel, gate metal or fixed charge, and the layer was put at the interface by hand. The potentials have no explicit long-range electrostatics. PET-MAD's energies favour large dipoles more than r²SCAN's do, so it probably exaggerates differences between layers. The slab's free faces can set its gap. The melt's height is fixed by an assumed volume for each oxide, which the added thickness mostly repeats.", "note": "This is one small glass. Its step scatters from glass to glass by 0.6 to 1.2 V, depending on the layer, so only the mean of many is a prediction. A state's shares are as the DFT code divides it among the atoms, and another division would give other shares.", "zero_of_the_shifts": "The blank only adds HfO₂ to HfO₂, which should shift nothing, yet its vacuum step lies 0.26 ± 0.05 V from that of the stack with no layer, for an unknown cause. So the zero of these shifts is unsure by about that much, and those from the blank were mostly more negative than the measured ones.", "threshold_shift_of_all_cells_V": {"mean": 0.284, "standard_error": 0.077, "cells": 127, "mean_from_the_stack_with_no_layer": 0.555}, "r2SCAN": {"vacuum_step_hafnia_less_silica_eV": -2.023, "slab_gap_eV": 1.632, "highest_filled_state_shares": {"O": 0.95, "Si": 0.01, "Hf": 0.03, "V": 0.0, "Al": 0.02}, "lowest_empty_state_shares": {"O": 0.23, "Si": 0.0, "Hf": 0.03, "V": 0.74, "Al": 0.0}, "threshold_shift_V": 1.072, "largest_force_left_eV_per_angstrom": 0.086, "dopants": {"Al": {"effective_coordination_number": 4.1, "oxygen_bond_angstrom": 1.795, "share_of_its_oxygens_on_Si": 0.21, "share_of_its_oxygens_on_Hf": 0.68}, "V": {"effective_coordination_number": 4.28, "oxygen_bond_angstrom": 1.77, "share_of_its_oxygens_on_Si": 0.0, "share_of_its_oxygens_on_Hf": 0.78}}, "Si_O_Si_bridges": 44, "oxygens_on_one_Si": 8, "O_O_bonds": 0}, "structure_from_the_learned_potentials": {"cell_angstrom": [10.5, 10.5, 29.0], "elements": "O O O O Si O O Si O O O Si O O Si O O Si O O O O O O O O O O Si O Si O Si O O Si O Si O O O O Si O Si O O Si O O Si Si Si O O Si O O O O O Si Si O Si Si O Si Si Si O O O O O O O O O O Hf Hf Hf Hf Hf O Hf O O Hf Hf O O O O O O O O Hf O O O Hf Hf O Hf O O Hf Hf O Hf O O Hf O O O O O O Hf O O Hf Hf Hf O O Hf Hf Hf O Hf O O O O O O O O O O O V O Al O Al O O O O Al O O O Al Al O O Al O V", "tags": "0100001010110000100011001011011001110111011010101010100011111110001101102121212122212111221212222211221212211112222121111221121121112222111112211111111111111111111111", "positions_angstrom": [[1.927, 1.31, 7.735], [7.072, 0.653, 11.54], [3.949, 4.829, 5.964], [0.362, 1.265, 5.614], [1.901, 1.433, 6.102], [4.692, 8.739, 5.48], [6.62, 6.622, 12.38], [2.369, 4.428, 6.094], [0.978, 8.63, 14.468], [0.579, 6.617, 7.538], [0.378, 6.318, 11.938], [5.407, 7.333, 13.223], [9.398, 4.539, 7.315], [5.057, 4.369, 8.164], [8.849, 8.543, 6.16], [2.846, 0.21, 5.588], [0.856, 9.011, 11.83], [0.757, 1.27, 8.851], [10.086, 7.746, 5.438], [2.122, 8.178, 5.959], [8.92, 9.832, 13.078], [8.603, 5.142, 11.453], [7.41, 8.107, 5.527], [7.438, 3.297, 8.54], [5.579, 2.523, 10.109], [5.612, 6.641, 6.773], [4.752, 7.994, 9.705], [2.288, 7.28, 10.424], [5.364, 5.053, 6.734], [0.23, 3.675, 12.013], [2.116, 9.692, 14.917], [6.166, 9.104, 7.598], [8.04, 3.655, 7.063], [1.54, 1.155, 11.998], [0.051, 5.025, 9.652], [8.843, 8.219, 9.386], [9.86, 1.13, 8.047], [1.737, 10.236, 11.202], [4.699, 1.102, 12.04], [0.748, 2.496, 9.866], [2.357, 2.89, 5.54], [8.636, 9.595, 10.257], [7.308, 6.027, 11.043], [6.804, 4.389, 6.252], [0.385, 2.182, 11.424], [1.598, 4.3, 7.549], [3.222, 9.628, 11.055], [5.981, 8.136, 6.29], [9.519, 1.333, 11.494], [1.528, 5.65, 5.339], [5.675, 1.056, 10.779], [9.491, 1.085, 6.46], [6.086, 3.798, 9.298], [8.904, 10.156, 6.008], [3.611, 9.394, 7.786], [0.962, 7.053, 6.02], [5.948, 8.886, 13.488], [10.304, 7.726, 9.811], [7.739, 7.166, 9.955], [1.093, 10.456, 9.728], [6.283, 5.017, 10.328], [8.56, 0.026, 11.608], [3.627, 8.055, 10.872], [8.875, 8.168, 7.734], [4.966, 9.235, 8.677], [0.256, 5.11, 8.053], [4.132, 7.397, 12.239], [10.193, 5.017, 11.248], [3.306, 9.262, 6.186], [0.818, 7.581, 11.036], [5.358, 0.026, 9.57], [8.444, 2.309, 6.24], [2.561, 6.594, 23.599], [2.383, 0.285, 19.976], [2.556, 1.344, 23.602], [0.742, 0.486, 17.874], [6.058, 9.034, 23.658], [9.512, 2.859, 19.994], [4.306, 1.384, 21.648], [6.123, 5.212, 16.861], [9.559, 5.222, 22.127], [4.309, 2.637, 23.232], [0.81, 7.886, 23.229], [7.262, 8.961, 15.02], [7.807, 7.887, 23.229], [5.932, 9.104, 16.36], [9.569, 9.462, 18.335], [9.543, 0.273, 19.916], [7.808, 1.386, 21.647], [0.809, 2.636, 23.23], [0.788, 1.689, 19.585], [2.559, 9.034, 23.661], [2.659, 7.988, 19.611], [0.81, 4.108, 21.841], [0.805, 1.385, 21.646], [2.559, 3.785, 23.659], [9.557, 6.591, 23.6], [7.806, 6.636, 21.645], [0.707, 8.388, 18.02], [2.445, 9.51, 18.283], [6.057, 6.593, 23.599], [9.559, 3.782, 23.653], [4.157, 7.178, 17.526], [2.561, 10.472, 22.132], [6.122, 9.51, 18.278], [6.058, 1.344, 23.602], [6.058, 5.223, 22.128], [0.705, 5.532, 18.028], [9.546, 5.403, 20.006], [7.803, 6.923, 19.512], [4.339, 1.634, 19.441], [7.808, 9.359, 21.842], [6.059, 10.473, 22.132], [9.559, 9.031, 23.653], [6.059, 3.784, 23.656], [7.745, 1.772, 19.582], [4.306, 6.634, 21.642], [5.059, 6.648, 14.629], [5.946, 7.976, 19.579], [2.563, 2.733, 19.422], [4.236, 4.773, 18.711], [4.308, 4.107, 21.842], [4.308, 7.885, 23.229], [7.894, 3.492, 18.282], [0.994, 0.496, 14.955], [7.809, 2.637, 23.23], [5.019, 0.539, 13.869], [2.327, 4.289, 18.056], [4.309, 9.357, 21.843], [2.369, 5.501, 19.983], [0.849, 6.907, 19.514], [4.283, 6.633, 19.447], [9.56, 10.472, 22.13], [0.812, 9.359, 21.843], [2.559, 5.222, 22.129], [7.808, 4.109, 21.84], [7.757, 0.566, 17.83], [4.472, 2.128, 14.764], [6.009, 2.805, 19.81], [4.877, 2.625, 17.626], [0.355, 3.171, 18.102], [9.559, 1.34, 23.602], [0.808, 6.633, 21.645], [9.564, 8.007, 19.856], [7.916, 7.074, 15.295], [6.216, 0.293, 19.97], [7.787, 5.644, 16.247], [9.564, 1.984, 16.055], [3.89, 2.919, 16.139], [3.346, 9.994, 13.943], [4.602, 6.073, 16.228], [6.954, 0.583, 14.899], [2.724, 9.5, 16.369], [3.476, 4.689, 16.258], [7.893, 8.411, 18.052], [8.216, 0.963, 16.091], [8.41, 4.447, 15.437], [6.32, 5.465, 19.8], [9.067, 9.787, 15.818], [5.89, 4.099, 18.478], [0.727, 1.619, 16.359], [8.594, 5.807, 17.848], [4.303, 10.455, 18.304], [10.18, 9.794, 14.38], [2.212, 2.558, 16.615], [9.514, 4.203, 18.649]]}, "structure_after_r2SCAN": {"cell_angstrom": [10.5, 10.5, 29.0], "elements": "O O O O Si O O Si O O O Si O O Si O O Si O O O O O O O O O O Si O Si O Si O O Si O Si O O O O Si O Si O O Si O O Si Si Si O O Si O O O O O Si Si O Si Si O Si Si Si O O O O O O O O O O Hf Hf Hf Hf Hf O Hf O O Hf Hf O O O O O O O O Hf O O O Hf Hf O Hf O O Hf Hf O Hf O O Hf O O O O O O Hf O O Hf Hf Hf O O Hf Hf Hf O Hf O O O O O O O O O O O V O Al O Al O O O O Al O O O Al Al O O Al O V", "tags": "0100001010110000100011001011011001110111011010101010100011111110001101102121212122212111221212222211221212211112222121111221121121112222111112211111111111111111111111", "positions_angstrom": [[1.927, 1.31, 7.735], [7.012, 0.755, 11.439], [3.949, 4.829, 5.964], [0.362, 1.265, 5.614], [1.901, 1.433, 6.102], [4.692, 8.739, 5.48], [6.528, 6.648, 12.321], [2.369, 4.428, 6.094], [0.63, 8.646, 14.455], [0.579, 6.617, 7.538], [0.487, 6.255, 11.925], [5.245, 7.323, 13.065], [9.398, 4.539, 7.315], [5.057, 4.369, 8.164], [8.849, 8.543, 6.16], [2.846, 0.21, 5.588], [0.84, 8.965, 11.804], [0.757, 1.27, 8.851], [10.086, 7.746, 5.438], [2.122, 8.178, 5.959], [8.663, 9.793, 12.989], [8.618, 5.273, 11.463], [7.41, 8.107, 5.527], [7.438, 3.297, 8.54], [5.476, 2.531, 10.052], [5.612, 6.641, 6.773], [4.74, 7.956, 9.648], [2.191, 7.298, 10.225], [5.364, 5.053, 6.734], [0.139, 3.636, 12.017], [1.78, 9.749, 14.736], [6.166, 9.104, 7.598], [8.04, 3.655, 7.063], [1.519, 1.129, 11.962], [0.044, 4.995, 9.65], [8.755, 8.211, 9.366], [9.86, 1.13, 8.047], [1.71, 10.201, 11.176], [4.587, 1.104, 11.979], [0.73, 2.487, 9.873], [2.357, 2.89, 5.54], [8.54, 9.608, 10.188], [7.27, 6.048, 11.01], [6.804, 4.389, 6.252], [0.348, 2.151, 11.417], [1.598, 4.3, 7.549], [3.187, 9.585, 10.966], [5.981, 8.136, 6.29], [9.5, 1.275, 11.498], [1.528, 5.65, 5.339], [5.591, 1.085, 10.734], [9.491, 1.085, 6.46], [6.074, 3.786, 9.284], [8.904, 10.156, 6.008], [3.611, 9.394, 7.786], [0.962, 7.053, 6.02], [5.701, 8.904, 13.312], [10.152, 7.648, 9.888], [7.608, 7.182, 9.89], [1.043, 10.432, 9.712], [6.297, 4.962, 10.352], [8.444, 0.045, 11.519], [3.541, 8.011, 10.73], [8.875, 8.168, 7.734], [4.966, 9.235, 8.677], [0.256, 5.11, 8.053], [3.975, 7.279, 12.087], [10.193, 5.01, 11.243], [3.306, 9.262, 6.186], [0.784, 7.544, 10.997], [5.317, 0.023, 9.558], [8.444, 2.309, 6.24], [2.082, 6.826, 23.338], [1.89, 0.503, 19.741], [2.078, 1.577, 23.341], [0.293, 0.674, 17.62], [5.58, 9.266, 23.396], [9.06, 3.11, 19.787], [3.827, 1.616, 21.386], [5.688, 5.333, 16.689], [9.08, 5.455, 21.866], [3.83, 2.87, 22.97], [0.331, 8.118, 22.968], [6.927, 9.1, 14.883], [7.329, 8.119, 22.968], [5.432, 9.412, 16.055], [9.098, 9.66, 18.048], [9.069, 0.506, 19.637], [7.329, 1.619, 21.386], [0.33, 2.868, 22.969], [0.311, 1.896, 19.329], [2.08, 9.267, 23.4], [2.193, 8.185, 19.355], [0.332, 4.34, 21.58], [0.326, 1.618, 21.384], [2.08, 4.018, 23.398], [9.079, 6.823, 23.338], [7.327, 6.869, 21.383], [0.245, 8.584, 17.767], [1.958, 9.726, 18.075], [5.578, 6.826, 23.338], [9.08, 4.014, 23.391], [3.696, 7.301, 17.249], [2.082, 10.705, 21.871], [5.65, 9.748, 18.003], [5.58, 1.577, 23.341], [5.58, 5.455, 21.867], [0.205, 5.7, 17.792], [9.081, 5.639, 19.759], [7.31, 7.147, 19.243], [3.881, 1.846, 19.204], [7.33, 9.592, 21.58], [5.58, 10.706, 21.87], [9.08, 9.263, 23.392], [5.58, 4.017, 23.395], [7.295, 1.989, 19.328], [3.828, 6.867, 21.381], [4.858, 6.665, 14.476], [5.458, 8.193, 19.276], [2.094, 2.933, 19.161], [3.761, 4.944, 18.487], [3.83, 4.34, 21.581], [3.83, 8.117, 22.968], [7.468, 3.669, 18.024], [0.653, 0.561, 14.71], [7.33, 2.87, 22.969], [4.673, 0.528, 13.806], [1.861, 4.472, 17.794], [3.83, 9.59, 21.582], [1.889, 5.712, 19.711], [0.364, 7.109, 19.25], [3.806, 6.826, 19.177], [9.082, 10.705, 21.868], [0.334, 9.591, 21.582], [2.08, 5.455, 21.868], [7.329, 4.342, 21.579], [7.317, 0.795, 17.556], [4.042, 2.116, 14.637], [5.558, 3.023, 19.589], [4.44, 2.795, 17.41], [-0.124, 3.356, 17.855], [9.08, 1.573, 23.341], [0.329, 6.866, 21.384], [9.067, 8.222, 19.569], [7.598, 7.229, 15.129], [5.774, 0.514, 19.698], [7.333, 5.779, 16.017], [9.219, 2.147, 15.735], [3.45, 3.036, 15.922], [2.997, 9.935, 13.725], [4.19, 6.163, 16.009], [6.659, 0.711, 14.643], [2.389, 9.741, 16.196], [3.049, 4.803, 16.006], [7.401, 8.618, 17.749], [7.863, 1.162, 15.839], [7.981, 4.567, 15.252], [5.839, 5.68, 19.556], [8.73, 9.94, 15.721], [5.418, 4.289, 18.26], [0.349, 1.728, 16.064], [8.118, 6.001, 17.614], [3.829, 10.646, 18.126], [9.857, 9.815, 14.292], [1.774, 2.703, 16.398], [9.064, 4.405, 18.424]]}, "run_times": ["melt and quench of 2 cells with the learned potential PET-MAD, 64 runs (166 atoms): 2,394 to 5,449 s each on 4 vCPUs (AMD EPYC, Intel Xeon).", "r²SCAN relaxation, 128 runs (166 atoms): 111 to 646 s each on 16 vCPUs (AMD EPYC, Intel Xeon).", "HSE06 single point, 4 runs (166 atoms): 408 to 1,117 s each on 16 vCPUs (AMD EPYC, Intel Xeon)."]}